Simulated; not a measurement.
{"formula": "Na5AgGe2S7", "space_group": "C2/c", "property": "orbital make-up of the electronic states", "method": {"name": "r²SCAN, with Löwdin's projections of the states", "program": "our DFT code", "known_error": "In our tests on 61 crystals, our DFT code and VASP agreed within 0.05 eV on a centre and 1 point on a share nine times in ten, but another choice of orbitals often changes a share by 10 to 60% of itself, and typically moves a centre by 0.1 eV, or by 0.3 for an early metal's d and 0.7 for a metal's p."}, "notes": ["Our DFT code projects the states on free atoms' orbitals, made orthogonal by Löwdin's method, and our own script averages over energy, so counts and shares are approximate.", "A shell's centre is the mean energy of the middle 80% of its filled states, over all its element's atoms, and its marks are the means around their 10% and 90% points. Its count includes its share of the bonds, so a formally empty shell has one too.", "Energies are from the valence-band top, and states are counted down to −12 eV, or −17 for Ge 4s, Ge 4p and S 3p. A shell may have gaps between its marks, so its centre is a mean and needn't be a level. Weight in a distant band can pull a mark far out, and the centre too.", "The shares of the highest filled and the lowest empty state are means over any states that are degenerate with them. Those within 0.3 eV can differ, since a flatter band nearby can outweigh that state.", "The remaining notes are on the crystal's structure and ground state.", "r²SCAN puts Cu's and Ag's filled d levels too high, so such a compound's gap is typically 0.6 to 1.1 eV too narrow, and can close."], "caution": "Some of these results are doubtful; see the notes after them.", "values": {"filled_shells": {"Ag 4d": {"electrons_per_atom": 9.9, "centre_eV": -2.79, "lower_mark_eV": -3.9, "upper_mark_eV": -1.0}, "Ge 4s": {"electrons_per_atom": 1.2, "centre_eV": -10.17, "lower_mark_eV": -14.3, "upper_mark_eV": -6.6}, "Ge 4p": {"electrons_per_atom": 2.2, "centre_eV": null, "lower_mark_eV": null, "upper_mark_eV": -2.7}, "S 3p": {"electrons_per_atom": 4.9, "centre_eV": -2.21, "lower_mark_eV": -4.9, "upper_mark_eV": -0.7}}, "shares_within_0.3_eV_of_the_valence_band_top_percent": {"S 3p": 70, "Ag 4d": 24, "Ge 4p": 1, "the rest": 4}, "shares_within_0.3_eV_of_the_conduction_band_bottom_percent": {"S 3p": 33, "Ge 4s": 22, "Ge 4p": 1, "the rest": 44}, "shares_of_the_highest_filled_state_percent": {"S 3p": 72, "Ag 4d": 23, "Ge 4p": 1, "the rest": 3}, "shares_of_the_lowest_empty_state_percent": {"S 3p": 24, "Ge 4s": 18, "the rest": 57}}, "structure": {"cell": {"a": 9.154, "b": 10.255, "c": 14.779, "beta": 103.89}, "sites": [["Na", "4a", 0, 0, 0], ["Na", "8f", 0.119, 0.3549, 0.0816], ["Na", "8f", 0.2435, 0.2236, 0.3599], ["Ag", "4e", 0, 0.9166, 0.25], ["Ge", "8f", 0.1592, 0.4223, 0.8603], ["S", "4e", 0, 0.4576, 0.25], ["S", "8f", 0.0625, 0.2368, 0.8928], ["S", "8f", 0.1307, 0.1128, 0.1837], ["S", "8f", 0.1953, 0.4338, 0.4746]], "relaxed_in": "r²SCAN", "starting_structure": "a measured one from the Crystallography Open Database"}, "ground_state": {"method": "r²SCAN", "program": "our DFT code", "energy_above_hull_meV_per_atom": 0, "magnetic_order": "none"}, "notes_on_the_results": {"notes": ["Part of Ge 4p lies far down, among the s bands, which pull its lower mark down to −12.4 eV, and can pull its centre too, which comes out at −6.42 eV, so neither is given as a value.", "The rest of the states lies in shells that aren't named, such as most elements' outer s, or in no orbital, as between the atoms. At the conduction-band bottom it is so large that the named shells are a poor description. Most metals' empty p shells aren't projected on, so their neighbours' counts and shares take in part of that weight."]}, "run_times": {"this_property": ["Our DFT code, r²SCAN single point with density of states (30 atoms, 48 k-points, 324-point k-mesh for the density of states): 86 s on 16 vCPUs (AMD EPYC)."]}}